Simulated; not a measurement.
{"formula": "Zr2FeRh", "space_group": "P4/mmm", "property": "altermagnetism and spin splitting", "method": {"name": "r²SCAN", "program": "dft", "known_error": "Its classing of a given order agreed with a second analysis for all 137 antiferromagnets in our tests, so it is as sure as the calculated order and structure."}, "notes": ["The remaining notes are on the crystal's structure and ground state.", "r²SCAN puts the magnetic metals Cr, Fe and Co too low in energy beside many of their compounds, so one that has been made can seem unstable, most of all where that element is among its competing phases.", "r²SCAN can give a metal moments that are too large, or that the real one lacks, and can choose the wrong order."], "values": {"is_altermagnet": false, "largest_spin_moment_within_a_sphere_μB": 1.88}, "structure": {"cell": {"a": 4.569, "c": 3.278}, "sites": [["Zr", "2e", 0, 0.5, 0.5], ["Fe", "1a", 0, 0, 0], ["Rh", "1c", 0.5, 0.5, 0]], "relaxed_in": "r²SCAN", "starting_structure": "a calculated one from the Alexandria database"}, "ground_state": {"method": "r²SCAN", "program": "dft", "energy_above_hull_meV_per_atom": 69, "magnetic_order": "antiferromagnetic"}, "notes_on_the_results": {"notes": ["In the calculated order, spins are parallel out to 3.28 Å, and opposed in all of the Fe–Fe pairs at 4.57 Å and in all at 5.62 Å. The real crystal's pattern can be another.", "It isn't an altermagnet, since a translation takes one spin's atoms to the other's, which makes the two spins' bands the same at every k-point. None of the orders that were searched is one."]}}